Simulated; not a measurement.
{"formula": "PtO2", "space_group": "Pnnm", "property": "Bader charges", "method": {"name": "r²SCAN, with Bader's analysis of the density", "program": "our DFT code", "known_error": "In our tests on over 100 crystals, our DFT code's and VASP's mean charges of an element differed by 0.01 e in the median, and by about 0.3 e at most, in perchlorates, where our DFT code's match a calculation with all the electrons."}, "notes": ["A Bader charge is not an oxidation state: in a salt it's usually smaller, and in an alloy it also counts how the atoms share the space.", "Our own script averages the atoms' charges, and gives any maximum of the density on a bond between two like atoms of a non-metal or metalloid to those atoms.", "The values leave out spin–orbit coupling.", "The remaining notes are on the crystal's structure and ground state.", "The measured crystal that matches it was made under high pressure, and may be only metastable at normal pressure."], "caution": "The crystal's structure or ground state is in some doubt; see the notes after the results.", "structure": {"cell": {"a": 4.53, "b": 4.51, "c": 3.147}, "sites": [["Pt", "2a", 0, 0, 0], ["O", "4g", 0.2621, 0.3578, 0]], "relaxed_in": "r²SCAN", "starting_structure": "a measured one from the Crystallography Open Database"}, "values": {"mean_charges_e": {"Pt": 1.7, "O": -0.85}, "mean_basin_volumes_Å3": {"Pt": 12.4, "O": 9.9}}, "ground_state": {"method": "r²SCAN", "program": "our DFT code", "energy_above_hull_meV_per_atom": 0, "magnetic_order": "none"}, "notes_on_the_results": {"notes": ["The remaining notes are on the crystal's structure and ground state.", "In our tests on compounds of Rh, Ir, Pd, Pt or Au with oxygen or a halogen, so narrow a gap in r²SCAN was typically 45 to 65% narrower than HSE06's, which may itself be too wide."]}, "run_times": {"this_property": ["Our DFT code, r²SCAN single point with Bader charges (6 atoms, 560 k-points): 4 s on 4 vCPUs (AMD EPYC)."]}}